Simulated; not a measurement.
{"formula": "P2O5", "space_group": "Fdd2", "property": "point defect", "of": {"defect": "interstitial Cu"}, "method": {"name": "HSE06 supercell at one k-point, with the atoms held where r²SCAN left them after a search in PBEsol, and corrected for its size", "program": "VASP 6.6.1, with our DFT code for the band gap and the permittivities, and pydefect 0.10.1 for the correction", "known_error": "This sort of defect wasn't checked systematically, but donors' levels deeper than 0.1 eV were 0.3 eV from measured ones on average, and anion vacancies' 0.5 eV."}, "notes": ["Charges from +3 to −1 were calculated, in a supercell of 84 atoms whose images lie 10.6 Å apart. There, at one mean-value k-point, away from Γ, VASP relaxed 16 defect structures with PBEsol, and then, with r²SCAN, the best at each charge that the defect held. A relaxation stops, often at its first step in the second functional, once it is predicted to gain under 4 meV more in the first or 8 meV in the second, and that gain is counted. One that runs out of steps may have up to 50 meV left. The size correction (after Kumagai and Oba) uses a static permittivity of 3.5 to 5.6 by axis.", "VASP then ran HSE06 on four of the defect's structures and on the perfect cell, with the atoms held. Those are the states that were stable in r²SCAN or might become so, with any other spin that lay lowest in PBEsol but that neither of the two could hold, and the hybrid hasn't tested any other charge. The valence-band top is the perfect cell's highest level, moved by r²SCAN's step from its k-point to the true top, and the gap of 7.6 eV is HSE06's by our DFT code.", "Where Cu has a partly filled d or f shell, its levels are less sure, since its structures and spins come from semilocal functionals, and a hybrid too can misplace such a shell.", "Each charge's spin was chosen at a k-point that splits degenerate levels, and in PBEsol unless another came close there, so a higher one may be the true one. Only its likeliest places were calculated, so a lower one may have been missed. Only the nearest neighbours are listed, so longer bonds may be left out.", "The remaining notes are on the crystal's structure and ground state.", "A real form can lie above another if it is made at high pressure or temperature. DFT can also misrank two forms, as r²SCAN puts rutile above anatase, and hcp Co above bcc.", "The gap in r²SCAN is typically 20 to 30% too narrow, by our tests."], "caution": "Some of these results are doubtful; see the notes after them.", "values": {"host_band_gap_eV": 7.62, "stable_charges": [2, 1, -1], "transition_levels": [{"charges": "+2/+1", "above_valence_band_eV": 2.14, "below_conduction_band_eV": 5.48}, {"charges": "+1/-1", "above_valence_band_eV": 5.18, "below_conduction_band_eV": 2.44}]}, "structure": {"cell": {"a": 8.137, "b": 16.367, "c": 5.32}, "sites": [["P", "16b", 0.0802, 0.0753, 0], ["O", "8a", 0, 0, 0.1431], ["O", "16b", 0.0709, 0.3637, 0.4746], ["O", "16b", 0.0842, 0.3062, 0.0188]], "relaxed_in": "r²SCAN", "starting_structure": "a measured one from the Crystallography Open Database"}, "ground_state": {"method": "r²SCAN", "program": "our DFT code", "energy_above_hull_meV_per_atom": 7, "magnetic_order": "none"}, "notes_on_the_results": {"notes": ["As the Fermi level rises through the gap, the defect's charge goes from +2 to +1, then −1. (+2/+1) lies 2.14 eV above the valence-band top and 5.48 eV below the conduction-band bottom. (+1/−1) lies 5.18 eV above the valence-band top and 2.44 eV below the conduction-band bottom. It takes more than one electron at once (negative U), and there the charge 0 lies 0.73 eV higher.", "Counting from the valence-band top, the study from r²SCAN's energies, in the same gap, has (+2/+1) at 2.12 eV; (+1/−1) at 5.05 eV.", "At a charge of +1, it has 4 O at 2.06 to 2.22 Å. At a charge of +2, with one unpaired electron and 80% of the atoms' spin on one Cu, it has 5 O at 1.97 to 2.34 Å. At a charge of −1, it has 4 O at 2.11 to 2.47 Å and 1 P at 2.17 Å, and one O atom has moved 1.3 Å away from it.", "HSE06 often makes so wide a gap too narrow, by a few tenths of an eV or, in the widest, by over 2 eV, so levels may lie further from one edge or both than is given, and one just inside the true gap may be missed.", "The remaining notes are on the crystal's structure and ground state.", "The crystal lies 7 meV per atom above another structure of this formula, a measured one (COD 2003536) in space group Pnma, whose strongest bonds, judged by their lengths, form layers."]}, "run_times": {"this_property": ["Our DFT code, r²SCAN single point (14 atoms, 48 k-points): 12 s on 4 vCPUs (AMD EPYC).", "Our DFT code, HSE06 single point with band energies (14 atoms, 32 k-points, bands at 1 k-point): 31 s on 16 vCPUs (AMD EPYC).", "Our DFT code, r²SCAN single point with band energies (14 atoms, 96 k-points, bands at 4 k-points): 17 s on 4 vCPUs (AMD EPYC).", "Our DFT code, r²SCAN DFPT Γ-point phonons, permittivity and Born charges with their ground state (14 atoms, 48 k-points, further k-points of its own for the field's response): 18 s on 16 vCPUs (AMD EPYC).", "pydefect, finite-size charge corrections, 22 runs: 2 to 3 s each on 4 vCPUs, summing to 50 s.", "Its runs, timed or not, include those on the perfect crystal, and the semilocal search for the defect's structures."]}}